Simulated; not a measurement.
{"formula": "Pt3Sb2", "space_group": "Ibam", "property": "Bader charges", "method": {"name": "r²SCAN, with Bader's analysis of the density", "program": "our DFT code", "known_error": "In our tests on over 100 crystals, our DFT code's and VASP's mean charges of an element differed by 0.01 e in the median, and by about 0.3 e at most, in perchlorates, where our DFT code's match a calculation with all the electrons."}, "notes": ["Sites are numbered by element in the order of the structure's list, and are given only where an element's atoms differ by 0.05 e or more.", "A Bader charge is not an oxidation state: in a salt it's usually smaller, and in an alloy it also counts how the atoms share the space.", "Our own script averages the atoms' charges, and gives any maximum of the density on a bond between two like atoms of a non-metal or metalloid to those atoms.", "Electrons between the atoms, as in an electride, count as an atom's unless the density has a maximum there.", "The values leave out spin–orbit coupling.", "The remaining notes are on the crystal's structure and ground state.", "A real form can lie above another if it is made at high pressure or temperature. DFT can also misrank two forms, as r²SCAN puts rutile above anatase, and hcp Co above bcc."], "values": {"mean_charges_e": {"Pt": -0.57, "Sb": 0.85}, "charges_of_unlike_sites_e": {"Pt1": -0.6, "Pt2": -0.55}, "mean_basin_volumes_Å3": {"Pt": 20.0, "Sb": 18.3}}, "structure": {"cell": {"a": 6.55, "b": 11.009, "c": 5.356}, "sites": [["Pt", "4a", 0, 0, 0.25], ["Pt", "8j", 0.1284, 0.3897, 0], ["Sb", "8j", 0.2399, 0.1542, 0]], "relaxed_in": "r²SCAN", "starting_structure": "a calculated one from the Materials Project"}, "ground_state": {"method": "r²SCAN", "program": "our DFT code", "energy_above_hull_meV_per_atom": 8, "magnetic_order": "none"}, "notes_on_the_results": {"notes": ["The remaining notes are on the crystal's structure and ground state.", "The crystal lies 8 meV per atom above another structure of this formula, one from our own calculations in space group R32."]}, "run_times": {"this_property": ["Our DFT code, r²SCAN single point with Bader charges (10 atoms, 576 k-points): 12 s on 16 vCPUs (AMD EPYC)."]}}